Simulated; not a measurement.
{"material": "amorphous Al₅₅Sc₃₅Si₁₀ oxide", "nominal_atomic_percent": {"Al": 21.57, "O": 60.78, "Sc": 13.73, "Si": 3.92}, "how_its_cells_were_made": "The learned potential PET-MAD-S 1.6 cooled 6 melts of about 102 atoms (starting temperature 3100 to 3600 K) at 68 to 80 K/ps, with its pressure corrected to DFT's, to 45% of their starting temperature, and then to 300 K in a few ps. VASP, in r²SCAN+rVV10 without spin, then relaxed each glass's atoms and volume at 0 K. Springs kept the hot anions from pairing. So fast a quench leaves more disorder than a real glass has, and the composition may really crystallise or unmix.", "cell": "Number 4 of 6. One cell's values scatter about the glass's.", "atoms_in_the_cell": {"Al": 22, "O": 62, "Sc": 14, "Si": 4}, "structure": {"method": "A learned potential's quench, last relaxed in r²SCAN+rVV10 by our DFT code.", "cubic_cell_side_angstrom": 10.76, "positions_angstrom": {"Al": [[3.68, 7.79, 1.15], [0.21, 4.28, 2.22], [5.89, 6.4, 6.78], [8.2, 1.04, 9.4], [2.69, 7.91, 7.32], [5.03, 8.96, 7.62], [3.64, 1.58, 5.46], [1.41, 7.18, 4.58], [9.16, 10.04, 4.0], [9.61, 7.34, 2.85], [4.5, 6.08, 3.76], [5.93, 3.55, 1.92], [2.63, 3.43, 7.74], [2.3, 4.41, 4.92], [8.49, 1.62, 6.08], [10.7, 7.68, 8.42], [4.2, 2.83, 10.07], [6.63, 4.72, 9.71], [10.62, 10.43, 9.73], [8.71, 8.89, 0.19], [7.92, 5.42, 1.9], [10.61, 2.02, 8.04]], "O": [[1.6, 7.07, 8.38], [0.73, 7.52, 2.99], [9.83, 8.72, 7.16], [1.79, 4.32, 6.54], [9.7, 5.56, 2.15], [0.95, 10.35, 8.35], [2.24, 1.47, 2.28], [4.42, 7.37, 7.08], [0.12, 6.27, 5.35], [6.22, 8.9, 8.9], [2.77, 9.26, 1.35], [0.57, 10.58, 0.61], [9.66, 6.28, 7.98], [7.93, 0.05, 5.24], [3.44, 9.4, 8.06], [1.53, 2.21, 8.26], [8.21, 4.35, 9.19], [1.84, 8.37, 5.84], [6.07, 4.65, 6.94], [3.14, 4.08, 9.31], [8.55, 5.23, 5.47], [7.27, 7.58, 6.87], [4.45, 2.91, 1.04], [4.78, 4.52, 2.96], [7.41, 9.82, 1.15], [7.64, 1.31, 7.76], [9.69, 8.56, 1.6], [4.48, 7.41, 2.66], [7.41, 4.1, 2.99], [5.07, 0.82, 4.85], [3.26, 3.01, 4.52], [10.05, 0.97, 6.75], [6.73, 4.74, 0.73], [10.75, 4.87, 9.85], [5.69, 3.3, 9.32], [9.91, 1.44, 9.54], [3.99, 2.34, 7.12], [9.12, 8.3, 4.31], [7.67, 7.01, 2.51], [2.39, 0.53, 6.08], [8.71, 10.05, 9.49], [6.31, 9.38, 3.94], [0.92, 4.13, 3.86], [6.0, 9.96, 6.61], [5.11, 10.64, 1.46], [10.01, 3.64, 7.56], [5.22, 7.87, 0.31], [2.31, 6.95, 0.47], [10.17, 2.72, 2.04], [9.39, 2.62, 4.85], [7.79, 7.49, 10.46], [5.96, 6.24, 9.08], [5.72, 6.18, 4.98], [2.85, 6.02, 4.45], [3.57, 1.2, 9.89], [9.0, 0.43, 2.7], [6.89, 1.18, 10.48], [6.99, 2.55, 5.63], [0.11, 10.47, 4.22], [1.71, 4.35, 1.29], [10.51, 8.49, 9.99], [6.7, 1.84, 2.13]], "Sc": [[3.01, 3.29, 2.43], [0.27, 0.84, 2.35], [6.27, 8.44, 2.27], [2.69, 0.52, 8.17], [0.92, 8.45, 1.08], [8.52, 2.31, 3.08], [0.67, 10.23, 6.12], [3.27, 0.36, 0.98], [1.82, 5.34, 10.23], [10.33, 4.29, 5.56], [6.86, 4.45, 4.98], [7.89, 9.38, 7.57], [9.1, 7.07, 5.97], [6.03, 2.73, 7.39]], "Si": [[6.23, 10.49, 5.07], [6.29, 7.6, 9.9], [9.64, 4.81, 8.69], [6.56, 0.5, 1.13]]}}, "density": {"method": "The volume that VASP's r²SCAN+rVV10 gave after the learned potential's quench.", "known_error": "It was 4% from the measured density (root mean square) in 45 oxide glasses and dense films.", "g_per_cm3": 3.1}, "thermal_conductivity": {"method": "Calculated by the harmonic theory of Allen and Feldman, in r²SCAN+rVV10 without spin, by our plane-wave PAW DFT code. That relaxed the cell's atoms again at its volume, to 0.003 eV/Å, and found its force constants by perturbation theory, at 500 eV and Γ. They were interpolated to 4×4×4 wavevectors, with the long-ranged forces of the Born charges. A mode's diffusivity sums its couplings to the others by the heat flux, and we gave that sum's delta function a Gaussian's standard deviation of 1.4 meV, which is four spacings of the lower half of the modes. The modes have Bose–Einstein statistics, and the structure is frozen at every temperature. Anharmonicity, the long free paths of sound waves, any electrons' heat and a film's interfaces are left out.", "known_error": "It usually reads low, and it failed its check on films. For about 55 bulk oxide glasses at room temperature, it gave a median 0.8 of the measured value, and 0.65 to 1.1 for eight in ten. About a quarter of those were measured as diffusivities, which we multiplied by our own heat capacities. For 19 oxide and nitride films the median was 0.8 too, but that range was 0.5 to 1.6, and it predicted the changes between one laboratory's films no better than assuming none. In–Zn and In–Ga–Zn oxides read 0.45 to 0.75, and no oxide of Hf or Zr could be checked. Other temperatures are nearly unchecked, and the cold values can be much lower still, as Si₃N₄'s was at 100 K.", "at_300_k_w_per_m_k": 1.24, "along_x_y_and_z_at_300_k_w_per_m_k": [1.44, 1.17, 1.09], "by_temperature_w_per_m_k": {"100 K": 0.538, "150 K": 0.808, "200 K": 1.0, "250 K": 1.14, "300 K": 1.24, "400 K": 1.36, "500 K": 1.43, "600 K": 1.47}}, "dielectric_response": {"method": "Perturbation theory in r²SCAN+rVV10 by our DFT code, on a shifted 2×2×2 mesh, with the ions' part from the harmonic modes at Γ. One soft mode can dominate that part in a cell.", "known_error": "These weren't themselves checked against measurements. In 356 oxide cells both constants were a median 2% above those of a method in VASP, whose static constant erred by about 25% against measured oxides. That one was 1.6 to 1.8 times too high for five of nine films with much La or Zr, and only 0.4 to 0.6 of the four highest measured constants, those of Nb₂O₅, SrTa₂O₆, LaLuO₃ and a bismuth borate.", "electronic_dielectric_constant": 3.09, "static_dielectric_constant": 9.61, "mean_born_charges_e": {"Al": 2.75, "O": -1.98, "Sc": 3.48, "Si": 3.33}}, "run_times": ["r²SCAN+rVV10 relaxation, perturbation theory with a field and Allen–Feldman sums in our DFT code (102 atoms): 422 s on 16 vCPUs (AMD EPYC)."]}